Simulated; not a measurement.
{"formula": "BN", "space_group": "P6_3/mmc", "property": "band gap", "method": {"name": "HSE06, without phonons or spin–orbit coupling, but for the values that name the coupling", "program": "dft"}, "notes": ["HSE06's band edges were sought on its k-mesh, at points where the ground state's bands lie at or near their edges, and where its own levels pointed to a narrower gap. So a place that symmetry doesn't fix is usually taken from those bands, and is only rough.", "Coordinates of k are in the reciprocal axes of the conventional cell."], "structure": {"cell": {"a": 2.501, "c": 6.525}, "sites": [["B", "2c", "1/3", "2/3", 0.25], ["N", "2d", "1/3", "2/3", 0.75]], "relaxed_in": "r²SCAN+rVV10", "starting_structure": "a measured one from the Crystallography Open Database"}, "values": {"band_gap_eV": 5.52, "gap_type": "indirect", "valence_top_at": "near k = (0.3, 0.3, 0)", "conduction_bottom_at": "M", "least_direct_gap_eV": 6.02, "least_direct_gap_at": "M", "band_gap_with_spin_orbit_eV": 5.52}, "measured": ["The measured optical gap is 5.96 eV, for the lowest indirect exciton, at an unstated temperature, taken here to be of the form with space group P6_3/mmc (quoted by Rousseau et al., Physical Review B, 2022).", "A measured optical gap includes the effect of vibrations, which usually narrow it, by as much as 1 eV in the widest gaps. The exciton's binding lowers it too, and only some calculations include that. It can lie above a calculated one where the gap is indirect or forbidden, or where it is read from a Tauc plot, which depends on the kind of transition that is assumed.", "Measured: band gap 6.0 eV (hexagonal (α-BN), approximate).", "Measured: band gap 6.4 eV (hexagonal, approximate).", "Measured: band gap 5.9 eV (hexagonal, direct).", "Measured on BN (hexagonal layered, P63/mmc): smallest direct gap 6.36 eV (film, 300 K, photocurrent excitation spectroscopy).", "Measured on BN (hexagonal (layered), P63/mmc): smallest direct gap 6.42 eV (film, 300 K, photocurrent excitation spectroscopy)."], "ground_state": {"method": "r²SCAN+rVV10", "program": "dft", "energy_above_hull_meV_per_atom": 0, "band_gap_eV": 4.72, "magnetic_order": "none"}, "notes_on_the_results": {"notes": ["Spin–orbit coupling doesn't change the gap in r²SCAN on this structure, and so is taken not to change HSE06's."], "on_the_method": {"known_error": "In our tests on crystals other than halides to which it gave 4 to 6 eV, HSE06 missed 14 measured band gaps by 0.4 eV on average, nearly always too narrow, and 28 edges of absorption by as much, either way."}}, "run_times": {"this_property": ["HSE06 single point with band energies (4 atoms, 192 k-points, bands at 4 k-points): 6 s on 16 vCPUs (Intel Xeon).", "r²SCAN single point, 2 runs (4 atoms): 1 s (324 k-points) and 2 s (1,350 k-points) on 4 vCPUs (AMD EPYC).", "r²SCAN single point with band energies, 3 runs (4 atoms, 324 k-points): from 1 s (bands at 38 k-points) to 2 s (bands at 140 k-points) on 4 vCPUs (AMD EPYC), summing to 4 s.", "r²SCAN+SOC single point with band energies (4 atoms, 324 k-points, with a search for the band edges): 5 s on 4 vCPUs (AMD EPYC).", "Together these used 2.4 vCPU-minutes.", "Of these, the runs added for a study of the band edges with spin–orbit coupling used 48 vCPU-seconds."]}}